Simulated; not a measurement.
{"formula": "HfFeCo2", "space_group": "R-3m", "property": "relaxed structure and formation energy", "method": {"name": "r²SCAN", "program": "dft", "known_error": "On magnetic metals in our tests, it missed measured formation enthalpies by 0.08 eV per atom and volumes by 2% on average. Its competing phases and elements may have used any of our builds. Put on one zero, their energies agreed within 0.13 meV per atom in nine of ten, but about one magnetic run in fifty ended in another state."}, "notes": ["A learned potential took the relaxation's first steps, and DFT finished it. No distortion of lower symmetry was looked for, except any that an order of spins or orbitals brings, so the crystal may be unstable against one.", "The values with spin–orbit coupling rest on a further run, with no atom moved and the spins started along c. All the others leave it out.", "The hull is built from a list of measured and predicted phases of these elements, in the same method. Most of those were relaxed by a learned potential and then loosely by DFT, which in a few left the potential's cell as it was.", "In our tests the cohesive energies of 22 transition metals missed by 0.4 eV per atom on average, and a compound carries its elements' errors in proportion.", "The states at the Fermi level are averaged over about 0.1 eV.", "A label such as Hf1 counts that element's sites, in the structure's order.", "The formation energy is relative to hcp Hf, ferromagnetic bcc Fe and ferromagnetic fcc Co (lower in r²SCAN than its usual form).", "Our list of phases has no other structure of this formula, so none was compared.", "r²SCAN puts the magnetic metals Cr, Fe and Co too low in energy beside many of their compounds, so one that has been made can seem unstable, most of all where that element is among its competing phases. In our tests, the formation energies of CoSb, Co₂P, Zr₂Co, HfCo₂, FeGe, FeSi and Cr₃Si lay about 0.1 to 0.2 eV per atom above measured ones, but those of Pt's alloys with Cr or Fe (CrPt₃, FePt, FePt₃ and Fe₃Pt) lay about as far below.", "r²SCAN can give a metal moments that are too large, or that the real one lacks, and can choose the wrong order."], "structure": {"cell": {"a": 4.904, "c": 23.139}, "sites": [["Hf", "3a", 0, 0, 0], ["Hf", "6c", 0, 0, 0.1412], ["Fe", "3b", 0, 0, 0.5], ["Fe", "6c", 0, 0, 0.3343], ["Co", "18h", 0.1644, 0.8356, 0.2495]], "relaxed_in": "r²SCAN", "before_relaxation": {"source": "a calculated one from the Alexandria database", "space_group": "R-3m", "cell": {"a": 4.868, "c": 23.37}, "sites": [["Hf", "3a", 0, 0, 0], ["Hf", "6c", 0, 0, 0.1393], ["Fe", "3b", 0, 0, 0.5], ["Fe", "6c", 0, 0, 0.3349], ["Co", "18h", 0.1636, 0.8364, 0.2491]]}}, "values": {"formation_energy_eV_per_atom": -0.219, "energy_above_hull_meV_per_atom": 96, "cohesive_energy_eV_per_atom": 5.34, "band_gap_eV": 0.0, "states_at_fermi_level_per_eV_per_atom": 0.84, "unenhanced_sommerfeld_coefficient_mJ_per_K2_per_mol_of_atoms": 1.98, "density_g_per_cm3": 10.92, "volume_Å3_per_atom": 13.39, "magnetic_order": "ferromagnetic", "kind_of_order_is_decided_in_this_method": true, "net_moment_μB_per_formula_unit": 4.65, "formation_energy_with_spin_orbit_eV_per_atom": -0.222, "band_gap_with_spin_orbit_eV": 0.0, "states_at_fermi_level_with_spin_orbit_per_eV_per_atom": 0.84, "dimensions_of_bonding": 3, "is_polar": false, "nearest_neighbours_Å": {"Fe–Co": 2.39, "Hf–Co": 2.79, "Hf–Fe": 2.83}, "neighbours": {"Hf1": "6 Fe at 2.83 Å, 12 Co at 3.13 Å and 2 Hf at 3.27 Å", "Hf2": "9 Co (6 at 2.79 and 3 at 2.87 Å), 3 Fe at 2.89 Å and 4 Hf (3 at 3.07 and 1 at 3.27 Å)", "Fe1": "6 Co at 2.39 Å and 6 Hf at 2.89 Å [icosahedron]", "Fe2": "6 Co (3 at 2.39 and 3 at 2.41 Å), 3 Hf at 2.83 Å and 3 Fe at 2.83 Å", "Co": "3 Fe (2 at 2.39 and 1 at 2.41 Å), 4 Co (2 at 2.42 and 2 at 2.49 Å) and 5 Hf (2 at 2.79, 1 at 2.87 and 2 at 3.13 Å) [icosahedron]"}, "lowest_mixture_of_other_formulas": [{"formula": "FeCo", "space_group": "Pm-3m", "share_of_atoms": 0.5, "formation_energy_eV_per_atom": -0.219, "structure_is_from": "the Materials Project"}, {"formula": "HfCo", "space_group": "Pm-3m", "share_of_atoms": 0.5, "formation_energy_eV_per_atom": -0.412, "structure_is_from": "the Materials Project"}], "energy_above_that_mixture_meV_per_atom": 96}, "notes_on_the_results": {"notes": ["The relaxed crystal is itself among the listed phases, one from Alexandria."]}, "run_times": {"relaxation_and_ground_state": ["The learned potential PET-OMat, first guess at the structure, which DFT may not use (12 atoms): 13 s on 4 vCPUs (AMD EPYC).", "r²SCAN single point, 2 runs (12 atoms, spin-polarised): 30 s (64 k-points) and 58 s (256 k-points, light settings) on 4 vCPUs (AMD EPYC).", "r²SCAN relaxation, 4 runs (spin-polarised): from 24 s (12 atoms, 256 k-points, 6 steps) to 85 s (24 atoms, 120 k-points, 8 steps) on 16 vCPUs (AMD EPYC), summing to 3.1 min.", "r²SCAN single point, 7 runs (12 atoms, 256 k-points, light settings): from 17 s to 81 s (spin-polarised) on 4 vCPUs (AMD EPYC), summing to 5.2 min.", "r²SCAN single point, 8 runs (spin-polarised): from 17 s (24 atoms, 128 k-points, light settings) to 82 s (24 atoms, 280 k-points) on 16 vCPUs (AMD EPYC), summing to 5.2 min.", "r²SCAN single point with band energies (12 atoms, 675 k-points, bands at 154 k-points, spin-polarised): 40 s on 16 vCPUs (AMD EPYC).", "r²SCAN single point with density of states (12 atoms, 108 k-points, 864-point k-mesh for the density of states, spin-polarised): 18 s on 16 vCPUs (AMD EPYC).", "r²SCAN+SOC single point with density of states (12 atoms, 108 k-points, 864-point k-mesh for the density of states): 48 s on 16 vCPUs (AMD EPYC).", "Together these used 3.2 vCPU-hours."]}}